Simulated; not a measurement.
{"material": "amorphous SiO₂/largely crystalline HfO₂ with an oxide layer of 50% Gd and 50% Nb", "family": "dipole layers between amorphous silica and largely crystalline hafnia", "design": {"dopant": "Nb", "codopant": "Gd", "share": 50}, "added_cations_1e14_per_cm2": {"Gd": 3.63, "Nb": 3.63}, "method": "Learned potentials made this structure. NEP89 quenched the two films, and PET-MAD relaxed them, and then, with every mass set to 25 u, melted the middle of the stack at 5000 K, held it at 3200 K for 4.5 ps, cooled it to 1400 K in 9 ps and then to 100 K, and relaxed it. r²SCAN in VASP at 420 eV (PAW, Γ point, dipole correction) then relaxed it for up to 12 steps, towards 0.12 eV/Å. Atoms tagged 0 stayed where the potentials put them, and those tagged 2 moved as one body. A threshold shift is the vacuum step of a blank, which is the same stack with a layer of HfO₂, less this stack's. The learned potential is poor for open 4f shells, so it melted Y in place of Gd, and only the DFT relaxation tells the two apart. There Gd is trivalent, with its 4f electrons held in the core, so their levels are left out of the gap. Our DFT code has no PAW file of Eu, Gd or Yb with 4f in the core, so VASP calculated these cells. The undoped ones are our DFT code's.", "check_against_measurements": "This method missed its check: for six elements, differences between mean shifts were 0.32 V off, where 0.25 was allowed and predicting no change gives 0.44. That supports a large change's direction, and not its size. The other quantities are unchecked. Measured with Gd alone, in other stacks: about −0.35 V from a cap of unknown dose, though +0.11 V without the gate's silicon overlayer (Caraveo-Frescas et al., Applied Physics Letters, 2012). No measured shift was compared for Nb.", "limits": "There is no silicon channel, gate metal or fixed charge, and the layer was put at the interface by hand. The potentials have no explicit long-range electrostatics. PET-MAD's energies favour large dipoles more than r²SCAN's do, so it probably exaggerates differences between layers. The slab's free faces can set its gap. The melt's height is fixed by an assumed volume for each oxide, which the added thickness mostly repeats.", "note": "This is one small glass. Its step scatters from glass to glass by 0.6 to 1.2 V, depending on the layer, so only the mean of many is a prediction. A state's shares are of its weight inside VASP's PAW spheres, and another division would give other shares.", "zero_of_the_shifts": "The blank only adds HfO₂ to HfO₂, which should shift nothing, yet its vacuum step lies 0.26 ± 0.05 V from that of the stack with no layer, for an unknown cause. So the zero of these shifts is unsure by about that much, and those from the blank were mostly more negative than the measured ones. This layer's mean shift is negative from the blank and positive from the stack with no layer, so the calculation doesn't show which way it moves a threshold.", "threshold_shift_of_all_cells_V": {"mean": -0.213, "standard_error": 0.074, "cells": 127, "mean_from_the_stack_with_no_layer": 0.05}, "r2SCAN": {"vacuum_step_hafnia_less_silica_eV": -1.212, "slab_gap_eV": 3.176, "highest_filled_state_shares": {"O": 0.93, "Si": 0.0, "Hf": 0.06, "Gd": 0.01, "Nb": 0.0}, "lowest_empty_state_shares": {"O": 0.15, "Si": 0.0, "Hf": 0.07, "Gd": 0.01, "Nb": 0.77}, "threshold_shift_V": -0.396, "largest_force_left_eV_per_angstrom": 0.164, "dopants": {"Gd": {"effective_coordination_number": 5.2, "oxygen_bond_angstrom": 2.287, "share_of_its_oxygens_on_Si": 0.33, "share_of_its_oxygens_on_Hf": 0.48}, "Nb": {"effective_coordination_number": 4.85, "oxygen_bond_angstrom": 1.953, "share_of_its_oxygens_on_Si": 0.16, "share_of_its_oxygens_on_Hf": 0.63}}, "Si_O_Si_bridges": 43, "oxygens_on_one_Si": 10, "O_O_bonds": 0}, "structure_from_the_learned_potentials": {"cell_angstrom": [10.5, 10.5, 29.0], "elements": "O O O Si O Si O Si O O O Si Si O Si O Si O O Si O O O Si Si O O O Si Si O Si O Si O Si O Si O Si O O Si O Si O O O O Si O O O O O O O O O O Si O Si O Si O O O O O Si O Hf Hf O Hf O O O O O O Hf O Hf Hf O Hf O Hf O O O O O Hf Hf Hf O O Hf O Hf O O O O Hf Hf O O O Hf O O O Hf O O Hf O O O Hf O O O O O O Hf O Hf O O O Hf O O Hf O O Hf O Gd O O O O Nb O O O Gd Nb Nb O O Gd O O Nb O Gd O O O O", "tags": "111010011010001111101001000000111001010101100100101101010011110010001110222112122122121111221112111212121121212122121122212221212111212212121221111111111111111111111111", "positions_angstrom": [[2.663, 6.228, 9.89], [3.55, 3.332, 12.627], [4.848, 0.06, 9.602], [3.048, 6.274, 8.259], [5.619, 5.615, 9.435], [3.704, 4.766, 5.794], [3.866, 1.414, 7.304], [3.574, 10.186, 10.535], [7.905, 3.316, 15.324], [5.513, 8.206, 5.179], [6.502, 4.894, 11.772], [8.765, 9.824, 6.112], [5.03, 0.634, 8.121], [2.208, 0.648, 5.355], [0.643, 8.9, 15.66], [6.527, 9.847, 12.373], [5.608, 7.122, 8.81], [8.246, 9.119, 10.628], [8.451, 1.277, 9.645], [8.962, 6.721, 6.303], [4.329, 6.426, 11.997], [8.94, 5.704, 7.583], [10.147, 10.12, 5.268], [2.996, 7.101, 11.286], [7.987, 1.631, 8.098], [7.657, 6.452, 5.332], [0.04, 3.918, 8.74], [5.44, 9.821, 7.23], [5.764, 9.775, 5.623], [8.961, 4.293, 8.379], [1.453, 7.452, 15.807], [6.816, 8.713, 11.273], [0.899, 1.619, 8.732], [3.611, 1.467, 5.704], [2.461, 5.691, 5.191], [5.804, 6.207, 12.559], [8.666, 0.412, 7.302], [9.632, 2.111, 12.408], [1.766, 6.825, 7.438], [1.029, 0.02, 8.807], [6.324, 6.992, 7.377], [7.792, 4.215, 9.583], [3.67, 2.701, 11.115], [6.371, 1.542, 8.171], [6.106, 6.777, 5.771], [9.273, 0.513, 12.039], [8.414, 3.063, 7.449], [5.112, 5.533, 5.368], [2.385, 10.117, 9.493], [1.471, 6.856, 5.829], [6.092, 8.162, 9.923], [10.368, 9.969, 9.754], [4.819, 0.511, 5.027], [1.753, 6.942, 12.266], [8.879, 8.308, 6.708], [5.112, 3.2, 10.411], [3.632, 4.993, 7.414], [3.628, 3.132, 5.382], [3.52, 8.71, 11.216], [0.094, 2.618, 11.163], [9.046, 0.004, 10.484], [6.874, 7.401, 12.269], [1.202, 9.896, 5.774], [1.726, 8.403, 5.294], [6.279, 4.376, 10.228], [1.096, 9.805, 7.378], [4.09, 7.516, 8.458], [7.354, 10.024, 5.295], [10.263, 2.096, 13.88], [2.421, 3.204, 10.166], [0.859, 2.881, 9.752], [10.402, 6.494, 5.561], [4.139, 9.467, 23.539], [9.396, 9.462, 23.551], [5.286, 0.714, 23.973], [3.427, 9.132, 19.752], [9.327, 8.53, 19.249], [0.359, 2.462, 22.154], [2.522, 5.957, 17.755], [5.611, 5.966, 22.154], [5.282, 4.217, 23.968], [4.203, 7.211, 19.878], [4.135, 5.963, 23.538], [8.142, 2.462, 21.968], [2.566, 0.857, 16.944], [1.477, 0.714, 22.436], [8.278, 2.335, 17.6], [6.58, 2.208, 16.473], [0.53, 3.823, 17.677], [9.016, 5.522, 20.014], [0.362, 9.464, 22.156], [8.137, 5.966, 21.967], [1.155, 0.79, 20.289], [4.487, 8.768, 17.838], [7.083, 4.38, 20.243], [1.471, 7.713, 22.432], [7.673, 4.374, 13.641], [4.307, 2.416, 19.788], [6.769, 7.742, 20.382], [2.845, 0.719, 23.911], [0.207, 10.062, 18.904], [0.039, 7.708, 23.966], [2.557, 5.944, 19.815], [5.281, 7.714, 23.969], [7.106, 9.305, 18.025], [6.76, 0.794, 20.385], [8.1, 0.714, 23.929], [5.781, 5.984, 19.4], [4.136, 2.463, 23.54], [2.162, 9.772, 18.313], [2.884, 5.96, 21.949], [5.016, 8.566, 15.254], [1.473, 4.212, 22.433], [2.89, 9.475, 21.951], [2.79, 2.331, 18.538], [5.617, 9.467, 22.159], [7.811, 2.37, 19.546], [10.139, 9.131, 16.988], [2.842, 4.215, 23.907], [9.393, 2.46, 23.55], [0.356, 5.961, 22.15], [1.63, 4.173, 20.353], [8.096, 7.715, 23.924], [6.727, 4.215, 22.45], [0.038, 4.211, 23.968], [4.644, 0.73, 16.704], [2.889, 2.462, 21.95], [5.431, 6.0, 17.528], [2.842, 7.716, 23.901], [0.183, 6.027, 19.005], [7.677, 9.534, 19.923], [9.509, 3.585, 19.84], [9.391, 5.96, 23.55], [4.282, 4.574, 19.847], [8.095, 4.213, 23.924], [8.145, 9.472, 21.968], [0.817, 2.61, 19.36], [0.043, 0.711, 23.971], [1.772, 7.826, 20.307], [6.731, 0.715, 22.453], [5.184, 3.106, 15.234], [5.616, 2.464, 22.16], [6.726, 7.715, 22.451], [4.173, 0.446, 20.001], [10.08, 2.731, 15.934], [2.384, 2.406, 15.566], [7.012, 0.434, 15.616], [3.505, 1.082, 11.407], [8.239, 2.919, 12.409], [0.741, 5.614, 17.093], [5.89, 2.498, 18.513], [1.696, 10.116, 15.625], [9.085, 5.594, 13.465], [4.004, 6.836, 16.242], [5.663, 9.561, 16.615], [8.546, 7.837, 17.368], [9.097, 0.652, 19.535], [6.016, 5.642, 14.041], [0.431, 6.518, 13.878], [10.126, 8.705, 14.389], [9.585, 6.545, 16.55], [3.534, 3.497, 14.542], [7.913, 6.318, 18.561], [7.954, 9.635, 14.015], [3.211, 5.226, 14.925], [0.54, 4.78, 15.396], [0.545, 1.243, 17.658], [7.575, 8.292, 15.846]]}, "structure_after_r2SCAN": {"cell_angstrom": [10.5, 10.5, 29.0], "elements": "O O O Si O Si O Si O O O Si Si O Si O Si O O Si O O O Si Si O O O Si Si O Si O Si O Si O Si O Si O O Si O Si O O O O Si O O O O O O O O O O Si O Si O Si O O O O O Si O Hf Hf O Hf O O O O O O Hf O Hf Hf O Hf O Hf O O O O O Hf Hf Hf O O Hf O Hf O O O O Hf Hf O O O Hf O O O Hf O O Hf O O O Hf O O O O O O Hf O Hf O O O Hf O O Hf O O Hf O Gd O O O O Nb O O O Gd Nb Nb O O Gd O O Nb O Gd O O O O", "tags": "111010011010001111101001000000111001010101100100101101010011110010001110222112122122121111221112111212121121212122121122212221212111212212121221111111111111111111111111", "positions_angstrom": [[2.678, 6.207, 9.864], [3.649, 3.505, 12.423], [4.891, 0.112, 9.62], [3.048, 6.274, 8.259], [5.67, 5.709, 9.495], [3.704, 4.766, 5.794], [3.866, 1.414, 7.304], [3.606, 10.238, 10.53], [8.231, 3.551, 15.272], [5.513, 8.206, 5.179], [6.387, 4.828, 11.791], [8.765, 9.824, 6.112], [5.03, 0.634, 8.121], [2.208, 0.648, 5.355], [1.085, 9.008, 15.322], [6.654, 9.892, 12.238], [5.621, 7.178, 8.798], [8.376, 9.055, 10.59], [8.477, 1.264, 9.625], [8.962, 6.721, 6.303], [4.281, 6.48, 11.958], [8.94, 5.704, 7.583], [10.147, 10.12, 5.268], [2.975, 7.153, 11.22], [7.987, 1.631, 8.098], [7.657, 6.452, 5.332], [0.04, 3.918, 8.74], [5.44, 9.821, 7.23], [5.764, 9.775, 5.623], [8.961, 4.293, 8.379], [1.831, 7.527, 15.414], [6.882, 8.737, 11.162], [0.897, 1.632, 8.678], [3.611, 1.467, 5.704], [2.461, 5.691, 5.191], [5.771, 6.256, 12.455], [8.666, 0.412, 7.302], [9.714, 2.135, 12.339], [1.766, 6.825, 7.438], [1.086, 0.044, 8.781], [6.324, 6.992, 7.377], [7.805, 4.236, 9.59], [3.716, 2.749, 10.98], [6.371, 1.542, 8.171], [6.106, 6.777, 5.771], [9.33, 0.553, 11.927], [8.414, 3.063, 7.449], [5.112, 5.533, 5.368], [2.47, 10.192, 9.428], [1.471, 6.856, 5.829], [6.145, 8.322, 9.774], [10.46, 9.969, 9.745], [4.819, 0.511, 5.027], [1.68, 7.02, 12.109], [8.879, 8.308, 6.708], [5.143, 3.2, 10.245], [3.632, 4.993, 7.414], [3.628, 3.132, 5.382], [3.529, 8.754, 11.175], [0.18, 2.661, 11.124], [9.103, -0.023, 10.407], [6.847, 7.364, 12.027], [1.202, 9.896, 5.774], [1.726, 8.403, 5.294], [6.285, 4.398, 10.2], [1.096, 9.805, 7.378], [4.09, 7.516, 8.458], [7.354, 10.024, 5.295], [10.388, 1.912, 13.773], [2.47, 3.221, 10.025], [0.902, 2.895, 9.69], [10.402, 6.494, 5.561], [4.64, 9.609, 23.17], [9.897, 9.604, 23.182], [5.787, 0.856, 23.604], [3.913, 9.234, 19.409], [9.796, 8.639, 18.949], [0.861, 2.604, 21.785], [3.027, 6.196, 17.446], [6.113, 6.108, 21.785], [5.783, 4.359, 23.599], [4.737, 7.345, 19.545], [4.636, 6.105, 23.169], [8.643, 2.604, 21.599], [3.015, 0.905, 16.674], [1.978, 0.856, 22.067], [8.69, 2.312, 17.317], [6.932, 2.335, 16.265], [1.2, 3.924, 17.307], [9.527, 5.623, 19.644], [0.864, 9.606, 21.787], [8.638, 6.108, 21.598], [1.649, 0.935, 19.963], [4.901, 8.885, 17.502], [7.604, 4.51, 19.91], [1.973, 7.855, 22.063], [7.6, 4.402, 13.617], [4.765, 2.517, 19.511], [7.27, 7.875, 20.039], [3.347, 0.861, 23.542], [0.672, 10.175, 18.626], [0.54, 7.85, 23.597], [3.13, 6.059, 19.449], [5.783, 7.856, 23.6], [7.562, 9.436, 17.719], [7.241, 0.925, 20.048], [8.601, 0.856, 23.56], [6.304, 6.12, 19.084], [4.638, 2.605, 23.172], [2.617, 9.887, 18.03], [3.386, 6.102, 21.58], [5.46, 8.748, 14.878], [1.974, 4.354, 22.064], [3.392, 9.617, 21.582], [3.291, 2.432, 18.23], [6.118, 9.609, 21.79], [8.299, 2.479, 19.238], [10.639, 9.234, 16.705], [3.343, 4.357, 23.538], [9.895, 2.602, 23.182], [0.858, 6.103, 21.782], [2.107, 4.346, 19.996], [8.598, 7.857, 23.555], [7.228, 4.357, 22.081], [0.54, 4.353, 23.599], [5.083, 0.91, 16.435], [3.39, 2.604, 21.581], [5.957, 6.124, 17.218], [3.344, 7.858, 23.532], [0.568, 6.148, 18.49], [8.163, 9.672, 19.577], [10.009, 3.699, 19.399], [9.892, 6.102, 23.181], [4.794, 4.708, 19.513], [8.597, 4.355, 23.555], [8.647, 9.614, 21.599], [1.354, 2.751, 19.002], [0.544, 0.853, 23.602], [2.273, 7.931, 19.956], [7.232, 0.857, 22.084], [5.69, 3.182, 14.771], [6.117, 2.606, 21.791], [7.228, 7.857, 22.082], [4.664, 0.553, 19.65], [10.406, 2.816, 15.74], [2.774, 2.378, 15.255], [7.42, 0.623, 15.356], [3.515, 1.154, 11.374], [8.348, 2.973, 12.436], [1.278, 5.737, 16.653], [6.35, 2.656, 18.258], [2.183, 10.181, 15.33], [8.868, 5.729, 13.288], [4.559, 6.879, 15.822], [6.112, 9.692, 16.294], [9.035, 7.943, 17.053], [9.578, 0.751, 19.239], [5.932, 5.83, 14.0], [0.279, 6.608, 13.668], [10.468, 8.904, 14.126], [10.018, 6.679, 16.093], [3.881, 3.548, 14.33], [8.388, 6.412, 18.244], [8.306, 9.866, 13.764], [3.381, 5.16, 14.994], [0.74, 4.823, 15.0], [1.011, 1.341, 17.388], [7.968, 8.425, 15.558]]}, "run_times": ["melt and quench of 2 cells with the learned potential PET-MAD, 64 runs (168 atoms): 2,176 to 6,065 s each on 4 vCPUs (AMD EPYC, Intel Xeon).", "r²SCAN relaxation in VASP, 128 runs (168 atoms): 936 to 8,833 s each on 16 vCPUs (AMD EPYC, Intel Xeon).", "HSE06 single point in VASP, 4 runs (168 atoms): 1,689 to 2,091 s each on 16 vCPUs (AMD EPYC)."]}